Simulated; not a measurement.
{"formula": "BiCuIrO6", "space_group": "Pc", "property": "band gap", "method": {"name": "HSE06, without phonons or spin–orbit coupling", "program": "The DFT code (and the DFT code for the ground state's spin–orbit coupling)", "known_error": "In our tests on 44 magnetic insulators of 3d metals, HSE06 missed the measured gap, mostly an edge of absorption, by 0.7 eV on average, and was usually too wide."}, "notes": ["Whether the gap is direct is judged in the zone of the magnetic cell, which is twice as large as the crystal's primitive cell and folds its bands.", "Spin–orbit coupling, which is left out, may narrow or close this gap.", "In our tests on 266 insulators with bismuth, it took 0.45 eV off the gap in the median, and up to 1.7.", "An atomic sphere holds only a third to three quarters of a 4d or 5d ion's spin.", "The remaining notes are on the crystal's structure and ground state.", "r²SCAN binds monovalent Cu in oxides too weakly against divalent Cu and the metal, by about 0.1 eV for each Cu atom in our test against measurement. So it makes Cu₂O unstable against CuO and Cu, though the real one is stable.", "The magnetic orders were compared without spin–orbit coupling, which is strong on Ir, and can change which is lowest.", "r²SCAN can choose the wrong magnetic order, or give one to a crystal that really has none."], "caution": "Some of these results are doubtful; see the notes after them.", "structure": {"cell": {"a": 4.66, "b": 4.646, "c": 10.649, "beta": 114.87}, "sites": [["Bi", "2a", 0, 0.2425, 0], ["Cu", "2a", 0.3293, 0.2516, 0.3308], ["Ir", "2a", 0.6625, 0.26, 0.6686], ["O", "2a", 0.0014, 0.4576, 0.82], ["O", "2a", 0.3199, 0.0828, 0.5014], ["O", "2a", 0.366, 0.4514, 0.1745], ["O", "2a", 0.6209, 0.0515, 0.8204], ["O", "2a", 0.6727, 0.455, 0.5073], ["O", "2a", 0.9544, 0.0221, 0.1684]], "relaxed_in": "r²SCAN", "starting_structure": "a calculated one from the Alexandria database"}, "values": {"band_gap_eV": 1.17, "gap_type": "indirect", "least_direct_gap_eV": 1.3, "band_gap_with_spin_orbit_eV": null, "sizes_of_the_largest_moments_within_atomic_spheres_μB": {"Ir": 0.83, "Cu": 0.79, "O": 0.2}}, "ground_state": {"method": "r²SCAN", "program": "The DFT code, and the DFT code for spin–orbit coupling, in r²SCAN's locally collinear form", "energy_above_hull_meV_per_atom": 54, "band_gap_eV": 0.13, "band_gap_with_spin_orbit_eV": 0.13, "magnetic_order": "antiferromagnetic"}, "notes_on_the_results": {"notes": ["HSE06 can hold up moments and open a false gap in a compound of a 4d or 5d metal that is really a metal, as many ruthenates and molybdates are.", "HSE06 with spin–orbit coupling isn't set up here for magnets. The change that the coupling makes in r²SCAN would leave a gap of 1.16 eV, but what it does to this partly filled shell there needn't hold in HSE06.", "The remaining notes are on the crystal's structure and ground state.", "The crystal's relaxation began in space group P4_2nm with 18 atoms in the primitive cell, and didn't keep that symmetry.", "Against the structure on which the magnetic orders were first compared, the lowest one's relaxation strains the crystal by up to 1.3% and shifts atoms by up to 0.14 Å.", "The two runs' gaps are 0.13 eV with the coupling and 0.14 eV without it. The gap with the coupling is given as it stands, so its difference from the ground state's own gap includes the change of PAW data. With the coupling, single spins ended up to 25° from their starting order and axis, so its changes include that.", "With spin–orbit coupling, Ir's spin density can point many ways within each atom, and r²SCAN has no unique form for that. The run with it takes the locally collinear form, which follows the spin's direction at each point. The gap and Ir's spin can depend strongly on that choice, and on the code. The projected form, which is the DFT code's default and takes only the spin along one axis, tends to give narrower gaps, and the multicollinear form wider ones. None is known to be the most accurate."]}, "run_times": {"this_property": ["HSE06 single point with band energies, 2 runs (36 atoms, 20 k-points, spin-polarised): 2.0 min (bands at 10 k-points) and 2.9 min (bands at 5 k-points) on 32 vCPUs (Intel Xeon)."]}}